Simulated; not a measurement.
{"formula": "BaAgAu4In2", "space_group": "R-3m", "property": "optical response and colour of a metal", "method": {"name": "r²SCAN", "program": "dft", "known_error": "In our tests on 21 metals, its reflectance near 633 nm missed the measured one by 4 percentage points in the median, but by 19 to 28 in copper, TiN and AuAl₂, and in an earlier test by 38 in VN."}, "notes": ["The spectrum is that of independent particles, without local fields or spin–orbit coupling. The free electrons' damping isn't calculated, but taken as 0.1 eV. The transitions between bands are smeared by 0.1 eV, and their lifetimes, which would smooth peaks and dips, are left out.", "A reflectance is a flat surface's at normal incidence, and the colour is that of its mirror reflection in daylight. They and ε are means over polarisations. The film is free-standing and has that mean ε, and the sunlight is AM1.5G. The sphere is far smaller than the wavelength, and a value for a range is a mean over photon energy.", "r²SCAN puts the filled d bands of Au too high, so any transitions from them begin too low, in a true metal by some tenths of an eV.", "The lowest plasmon is taken as the first energy at which ε₁ rises through zero with an ε₂ under 2, or under 5 if that zero is sharp. The strongest peak of energy loss can lie far higher. Over 8 eV ε₁ often grazes zero, so the plasmon can be many eV wide, and another zero could have counted. Its energy hasn't been tested against measurement."], "values": {"unscreened_plasma_energy_of_free_electrons_eV": 5.24, "least_unscreened_plasma_energy_over_polarisations_eV": 2.26, "polarisation_of_plasmon_and_onset": "across c", "lowest_plasmon_eV": 10.27, "interband_onset_eV": null, "reflectance_percent": {"450 nm": 66, "550 nm": 65, "633 nm": 69, "650 nm": 69}, "permittivity_at_633_nm": {"ε1": -9.7, "ε2": 25}, "interband_ε2": {"0.5 eV": 42, "0.75 eV": 25, "1 eV": 24, "1.25 eV": 30, "1.5 eV": 24, "2 eV": 24, "3 eV": 7.7, "5 eV": 4.4}, "plasmonic_quality_−ε1/ε2_at_633_nm": 0.38, "colour_CIELAB": {"L*": 85, "a*": 2, "b*": 1, "C*": 2}, "sunlight_absorbed_by_an_opaque_piece_percent": 32, "daylight_through_a_10_nm_film_percent": 21, "width_of_hyperbolic_range_eV": 0.34, "absorption_of_a_small_sphere_in_water_um2_per_um3": {"400 to 700 nm": 18, "700 to 1350 nm": 3.4}, "mean_interband_ε2_from_800_to_2500_nm": 28}, "structure": {"cell": {"a": 4.677, "c": 29.505}, "sites": [["Ba", "3a", 0, 0, 0], ["Ag", "3b", 0, 0, 0.5], ["Au", "6c", 0, 0, 0.1368], ["Au", "6c", 0, 0, 0.4033], ["In", "6c", 0, 0, 0.2365]], "relaxed_in": "r²SCAN", "starting_structure": "a calculated one from the Alexandria database"}, "ground_state": {"method": "r²SCAN", "program": "dft", "energy_above_hull_meV_per_atom": 79, "magnetic_order": "none"}, "notes_on_the_results": {"notes": ["The free electrons' plasma energy is 5.24 eV (6.2 across c and 2.3 along c). The plasmon is given for light polarised across c, where the crystal conducts best. That polarisation's ε₁ first rises through zero at 7.33 eV, but with an ε₂ of 2.6 that is too damped to count as a plasmon. With such a loss a zero counts only if its width is under a fifth of its energy, and this one's width is more than that energy. The lowest zero that is sharp, or has little loss, is the plasmon at 10.27 eV.", "Up to 8 eV, the mean ε₂ of the transitions between bands has a local peak of 31 at 1.2 eV. For light polarised across c, the ε₂ of the transitions between bands is already over 1 at 0.3 eV, the lowest energy that is looked at, so no onset is given. A clear window, in which it stays under 1 just above the plasmon, is looked for only where the plasmon lies under 5 eV.", "At 633 nm, depending on the polarisation, it reflects 70% across c and 68% along c, a contrast of 2 points.", "The absorption of a small sphere of it in water has no strong, clear peak between 0.5 and 5 eV, but rises to 90 μm² per μm³ by 5 eV. The sphere's plasmon needs ε₁ near −3.5 and a small ε₂.", "From 0.63 eV to 0.97 eV the crystal is hyperbolic: ε₁ is negative for one polarisation and positive for another, and in both larger in size than ε₂. The loss matters least at 0.84 eV, where ε is −50 + 31i across c and 25 + 15i along c. Its lower end is set by the positive ε₁, and just beyond it ε is 16 + 16i along c. Its upper end is set by the negative ε₁, and just beyond it ε is −29 + 30i across c."]}, "run_times": {"this_property": ["r²SCAN single point with independent-particle optics (8 atoms, 392 k-points, 125 bands, k·p interpolation between the k-points): 71 s on 4 vCPUs (AMD EPYC)."]}}